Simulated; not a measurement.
{"formula": "Na4FeI6F", "space_group": "F-43m", "property": "magnetic ordering temperature, exchange couplings and magnons", "method": {"name": "r²SCAN+U+rVV10 (U = 2.5 eV on Fe) fit to collinear orders' energies, with a classical Monte Carlo", "program": "The DFT code and UppASD 6.0.2", "known_error": "On oxides and fluorides with a U it was mostly too low, and came within a quarter of the measured ordering temperature for 7 of 9 in our first test but only 1 of 11 in a second, where it gave 0.1 to 2 times the measured one, and it was far too high for a ferromagnetic iodide."}, "notes": ["The couplings are from the energies of collinear orders, with the relaxed crystal held. 4 runs were made, in cells of up to 24 atoms. The k-meshes have 16 to 18 points.", "The Curie–Weiss temperature is much rougher than an ordering temperature, and can have the wrong sign where couplings compete.", "A coupling's neighbours are the number of such pairs that an atom of its first site has, on average.", "With the same couplings, quantum spins S would have mean-field and Curie–Weiss temperatures (S + 1)/S times as large as these classical ones.", "With a U the couplings and magnons may still be too strong. Classical spins order too low, which can hide that in the temperature.", "The values leave out spin–orbit coupling.", "The remaining notes are on the crystal's structure and ground state.", "In our tests on five chlorides and bromides, the gap in r²SCAN with a U was up to 1.5 eV too narrow. We have tested no fluoride, whose gap may be several eV too narrow.", "With spin–orbit coupling a gap in r²SCAN+U+rVV10 is usually too narrow, so it needn't be nearer the real one than the gap without.", "r²SCAN+U+rVV10 can choose the wrong magnetic order, or give one to a crystal that really has none."], "caution": "Some of these results are doubtful; see the notes after them.", "values": {"neel_temperature_K": null, "mean_field_temperature_K": 22, "curie_weiss_temperature_K": -67, "model_keeps_the_order": true, "magnon_bandwidth_meV": 4.6, "mean_spins_with_what_they_induce_μB": {"Fe": 5.0}, "chief_couplings": [{"pair": "Fe–Fe", "distance_Å": 8.78, "neighbours": 12, "spins": "67% opposed", "J_meV": -1.43}]}, "structure": {"cell": {"a": 12.411}, "sites": [["Na", "16e", 0.3512, 0.3512, 0.3512], ["Fe", "4a", 0, 0, 0], ["I", "24f", 0.2259, 0, 0], ["F", "4c", 0.25, 0.25, 0.25]], "relaxed_in": "r²SCAN+U+rVV10 (U = 2.5 eV on Fe)", "starting_structure": "a calculated one, made by putting other elements into a structure from the Materials Project or the Crystallography Open Database and relaxing it with the learned potential PET-OMat"}, "ground_state": {"method": "r²SCAN+U+rVV10", "program": "dft", "energy_above_hull_meV_per_atom": 186, "magnetic_order": "antiferromagnetic"}, "notes_on_the_results": {"notes": ["They are fitted to E = −Σ J e·e over pairs of unit vectors, so a positive J favours parallel spins. There is 1 coupling, out to 8.8 Å, which takes in those of longer bonds. The fit misses the energies by 0.25 meV per spin, where those energies span 11 meV per spin. So large a misfit could hide weak couplings that matter, so the results are rough.", "All of one atom's couplings add up to: Fe +5.73 meV. In such a sum each counts as positive where it favours this order. In the model, parallel spins lie 11 meV per spin above this order, with the structure held.", "In the model this order is stable against every small turn, so no spiral, canting or other order lies lower.", "In a classical Monte Carlo (UppASD) it orders at 7.3 K, against 22 K in mean field. In two directions or three the order has next to no stiffness against a slow twist, since its couplings are weak there, or cancel. The Monte Carlo's figure then rests on what little holds the order together, and on the shape of the sample that was simulated, so it isn't given as a value. Whether and where the real crystal orders would also depend on quantum fluctuations and on the anisotropy, which is left out.", "The magnons are from linear spin-wave theory without anisotropy, and long waves travel at 4.3 km/s in the fastest direction. The long waves' speed in the slowest direction couldn't be settled. But the long waves depend too much on distant couplings for that to be given as a value.", "The remaining notes are on the crystal's structure and ground state.", "The ground state's band edges weren't searched for again with spin–orbit coupling, so its gap with that may be too wide."]}, "run_times": {"this_property": ["r²SCAN+U+rVV10 single point, 4 runs (24 atoms, spin-polarised): from 16 s (16 k-points) to 30 s (18 k-points) on 16 vCPUs (Intel Xeon), summing to 88 s.", "UppASD, classical Heisenberg Monte Carlo temperature scan with the model's ground state and spin waves (2 spins and 12 couplings per cell, supercells of some thousands of spins): 19 s on 16 vCPUs (AMD EPYC).", "Together these used 29 vCPU-minutes."]}}